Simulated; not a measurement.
{"formula": "ZnMnSe2", "space_group": "P3m1", "property": "band gap", "method": {"name": "HSE06, without phonons or spin–orbit coupling", "program": "dft", "known_error": "In our tests on eight chalcogenides of divalent manganese, HSE06 missed the measured gap by 0.3 eV on average, and was about 1 eV too narrow in the one oxide."}, "notes": ["Whether the gap is direct is judged in the zone of the magnetic cell, which is 4 times as large as the crystal's primitive cell and folds its bands.", "Excitations within a partly filled d shell can absorb light far below this gap.", "The remaining notes are on the crystal's structure and ground state.", "r²SCAN can choose the wrong magnetic order, or give one to a crystal that really has none."], "caution": "The crystal's structure or ground state is in some doubt; see the notes after the results.", "values": {"band_gap_eV": 2.57, "gap_type": "direct", "least_direct_gap_eV": 2.57}, "structure": {"cell": {"a": 4.05, "c": 6.728}, "sites": [["Zn", "1a", 0, 0, 0], ["Mn", "1b", "1/3", "2/3", 0.4983], ["Se", "1a", 0, 0, 0.6341], ["Se", "1b", "1/3", "2/3", 0.1205]], "relaxed_in": "r²SCAN", "starting_structure": "a calculated one from the Alexandria database"}, "ground_state": {"method": "r²SCAN", "program": "dft", "energy_above_hull_meV_per_atom": 15, "band_gap_eV": 1.88, "magnetic_order": "antiferromagnetic"}, "notes_on_the_results": {"notes": ["The remaining notes are on the crystal's structure and ground state.", "A non-collinear magnetic order, of which none was calculated, is likely to be lower.", "In its magnetic order, a distortion shifts atoms by up to 0.02 Å, which is averaged out in the structure that is given."]}, "run_times": {"this_property": ["HSE06 single point with band energies (16 atoms, 3×3×3 k-mesh, bands at 7 k-points, spin-polarised): 1.8 min on 16 vCPUs (AMD EPYC)."]}}